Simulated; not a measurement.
{"formula": "C4H4Li2O6", "space_group": "Cc", "property": "large polarons", "method": {"name": "r²SCAN+rVV10, by Fröhlich's model and Feynman's solution of it, from the band masses, the Born charges and the vibrations at Γ, with the response to a field in r²SCAN", "program": "dft", "known_error": "In our tests on six simple semiconductors and halides, the electrons' coupling lay within 20% of the value that follows from measurements in five (listed by Devreese, arXiv:cond-mat/0004497) and was half of it in CuCl (whose measured phonon we took from memory), and holes, edges of d or f bands and compounds of Pb, Bi or Po weren't tested."}, "notes": ["Masses are in electron masses, at the polar phonons' energy from each band edge, and α is the Fröhlich coupling. The model leaves out short-range forces, which can trap a carrier whatever its α.", "Here k is in the reciprocal vectors of the cell that is given.", "The remaining notes are on the crystal's structure and ground state.", "The gap in r²SCAN+rVV10 is typically 20 to 30% too narrow, by our tests."], "structure": {"cell": {"a": 9.644, "b": 5.346, "c": 11.136, "beta": 93.75}, "sites": [["Li", "4a", 0, 0.0352, 0], ["Li", "4a", 0.2178, 0.4008, 0.1416], ["H", "4a", 0.1855, 0.084, 0.7068], ["H", "4a", 0.2454, 0.278, 0.4254], ["H", "4a", 0.3162, 0.1074, 0.9201], ["H", "4a", 0.4119, 0.1742, 0.724], ["C", "4a", 0.0331, 0.4762, 0.4408], ["C", "4a", 0.379, 0.0145, 0.2484], ["C", "4a", 0.3874, 0.0341, 0.3875], ["C", "4a", 0.4773, 0.2034, 0.1978], ["O", "4a", 0.0771, 0.2564, 0.4284], ["O", "4a", 0.1003, 0.3506, 0.9946], ["O", "4a", 0.1056, 0.341, 0.7152], ["O", "4a", 0.2436, 0.0694, 0.2016], ["O", "4a", 0.3484, 0.2757, 0.4234], ["O", "4a", 0.4257, 0.392, 0.1439]], "relaxed_in": "r²SCAN+rVV10", "starting_structure": "a measured one from the Crystallography Open Database"}, "values": {"electron_frohlich_coupling": 5.37, "electron_polaron_binding_meV": 434, "electron_polaron_mass_m_e": null, "hole_frohlich_coupling": null, "hole_polaron_binding_meV": null, "hole_polaron_mass_m_e": null, "mean_longitudinal_polar_phonon_meV": 74}, "ground_state": {"method": "r²SCAN+rVV10", "program": "dft", "energy_above_hull_meV_per_atom": 128, "magnetic_order": "none"}, "notes_on_the_results": {"notes": ["ε∞ is 2.43 and ε₀ is 4.12, and 1/ε∞ − 1/ε₀, as a mean over directions, is 0.168. The longitudinal polar modes that screen most lie between 29 and 205 meV. One mean stands for them only roughly.", "Electrons, at the zone-boundary point k = (0.5, 0.5, 0): the conductivity mass is 4.6, and α uses ⟨√m⟩² = 4.6. Summed over the polar modes, α is 5.37, and with a mean phonon of 75 meV the length √(ħ/2mω) is 3.3 Å. The polaron is bound by 434 meV, and its mass is 30. With the band's anisotropy, the coupling adds to the polaron's mass, to first order, as α = 6.47 would in a round band. By direction and band, the masses run from about 2.3 to 22 or more, so one mass stands for them only roughly. The polaron's mass counts as no value, since at so strong a coupling it rises steeply with any error in α, and the carrier may trap itself.", "Holes, at a point near k = (1, 0.2, 0): the conductivity mass is 17, and α uses ⟨√m⟩² = 13. Summed over the polar modes, α is 8.92, and with a mean phonon of 73 meV the length √(ħ/2mω) is 2.0 Å. The polaron is bound by 833 meV, and its mass is 1000. By direction and band, the masses run from about 4.0 to 21 or more, so one mass stands for them only roughly. The polaron's binding and mass are unsure, since so strongly coupled a carrier may well trap itself and hop, which a large polaron's model doesn't describe. Many carriers would lie further from the edge than the band was followed, so the conductivity mass and the polaron's mass are rough. None of these numbers for the holes counts as a value, since in some directions their band turns back short of the energy at which its mass is fitted, so that the fitted masses jump from one direction to the next, and since in r²SCAN+rVV10 another valley at a point near k = (0.79, 0, 0.42), or a flat stretch of the band, lies within 0.05 eV of their edge, and the model leaves that out.", "Each band within 0.12 eV of an edge is calculated out to 0.4 Å⁻¹ from it, and interpolated smoothly between the calculated directions. The conductivity mass is from the carriers' mean squared speed in those bands, by Boltzmann's weights. Their kT is set to two fifths of the phonons' energy, so that a parabolic band's current would be carried at that energy.", "For the coupling and the range of masses, a band is taken as a parabola in each direction, which understates α and the polaron's mass where it flattens further out. Where it doesn't reach the phonons' energy, the parabola is fitted where it comes nearest to that, and is rough. In the coupling, a split-off band counts by its Boltzmann factor at 300 K, or is left out if it's over 0.04 eV away and flat in some direction. A polaron's mass is the conductivity mass times the factor that Feynman's whole solution gives for the ellipsoid that best fits its band."]}, "run_times": {"this_property": ["r²SCAN+rVV10 finite-difference Γ-point phonons with their ground state (32 atoms, 30 k-points): 4.4 min on 16 vCPUs (AMD EPYC).", "r²SCAN DFPT permittivity and Born charges with their ground state (32 atoms, 30 k-points, further k-points of its own for the field's response): 12 s on 16 vCPUs (AMD EPYC).", "r²SCAN+rVV10 single point with band energies, 4 runs (32 atoms, 30 k-points): from 7 s (bands at 11 k-points) to 30 s (bands at 196 k-points) on 16 vCPUs (AMD EPYC), summing to 74 s.", "r²SCAN+rVV10 single point with band energies (32 atoms, 30 k-points, bands at 1 k-point): 10 s on 4 vCPUs (AMD EPYC).", "Together these used 94 vCPU-minutes."]}}